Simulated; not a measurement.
{"formula": "Sc5Ir4Pt", "space_group": "P4/mmm", "property": "optical response and colour of a metal", "method": {"name": "r²SCAN", "program": "dft", "known_error": "In our tests on 21 metals, its reflectance near 633 nm missed the measured one by 4 percentage points in the median, but by 19 to 28 in copper, TiN and AuAl₂, and in an earlier test by 38 in VN."}, "notes": ["The spectrum is that of independent particles, without local fields or spin–orbit coupling. The free electrons' damping isn't calculated, but taken as 0.1 eV. The transitions between bands are smeared by 0.1 eV, and their lifetimes, which would smooth peaks and dips, are left out.", "A reflectance is a flat surface's at normal incidence, and the colour is that of its mirror reflection in daylight. They and ε are means over polarisations. The film is free-standing and has that mean ε, and the sunlight is AM1.5G. The sphere is far smaller than the wavelength, and a value for a range is a mean over photon energy. The dip is the lowest clear local minimum from 390 to 750 nm, and its place is only rough.", "The lowest plasmon is taken as the first energy at which ε₁ rises through zero with an ε₂ under 2, or under 5 if that zero is sharp. The strongest peak of energy loss can lie far higher. Over 8 eV ε₁ often grazes zero, so the plasmon can be many eV wide, and another zero could have counted. Its energy hasn't been tested against measurement."], "structure": {"cell": {"a": 3.171, "c": 16.713}, "sites": [["Sc", "1a", 0, 0, 0], ["Sc", "2g", 0, 0, 0.1972], ["Sc", "2g", 0, 0, 0.3956], ["Ir", "2h", 0.5, 0.5, 0.0988], ["Ir", "2h", 0.5, 0.5, 0.2975], ["Pt", "1d", 0.5, 0.5, 0.5]], "relaxed_in": "r²SCAN", "starting_structure": "a calculated one from the Alexandria database"}, "values": {"unscreened_plasma_energy_of_free_electrons_eV": 4.88, "least_unscreened_plasma_energy_over_polarisations_eV": 3.42, "polarisation_of_plasmon_and_onset": "along c", "lowest_plasmon_eV": 12.63, "interband_onset_eV": null, "reflectance_percent": {"450 nm": 30, "550 nm": 53, "633 nm": 65, "650 nm": 67}, "permittivity_at_633_nm": {"ε1": -8.1, "ε2": 11}, "dip_in_reflectance": {"wavelength_nm": 410, "reflectance_percent": 29}, "interband_ε2": {"0.5 eV": 67, "0.75 eV": 66, "1 eV": 49, "1.25 eV": 36, "1.5 eV": 21, "2 eV": 10, "3 eV": 6.8, "5 eV": 18}, "plasmonic_quality_−ε1/ε2_at_633_nm": 0.74, "colour_CIELAB": {"L*": 78, "a*": 3, "b*": 25, "C*": 25}, "sunlight_absorbed_by_an_opaque_piece_percent": 36, "daylight_through_a_10_nm_film_percent": 42, "width_of_hyperbolic_range_eV": 0.0, "absorption_of_a_small_sphere_in_water_um2_per_um3": {"400 to 700 nm": 24, "700 to 1350 nm": 3.6}, "mean_interband_ε2_from_800_to_2500_nm": 47}, "ground_state": {"method": "r²SCAN", "program": "dft", "energy_above_hull_meV_per_atom": 8, "magnetic_order": "none"}, "notes_on_the_results": {"notes": ["The free electrons' plasma energy is 4.88 eV (3.4 across c and 6.9 along c). The plasmon is given for light polarised along c, where the crystal conducts best. That polarisation's ε₁ first rises through zero at 2.57 eV, but with an ε₂ of 3.7 that is too damped to count as a plasmon. With such a loss a zero counts only if its width is under a fifth of its energy, and this one's width is 0.53 eV. The lowest zero that is sharp, or has little loss, is the plasmon at 12.63 eV.", "Up to 8 eV, the mean ε₂ of the transitions between bands has a local peak of 19 at 4.8 eV. For light polarised along c, the ε₂ of the transitions between bands is already over 1 at 0.3 eV, the lowest energy that is looked at, so no onset is given. A clear window, in which it stays under 1 just above the plasmon, is looked for only where the plasmon lies under 5 eV.", "At 633 nm, by axis, ε is −7.5 + 14i across c and −9.3 + 5.8i along c. Depending on the polarisation, it reflects 61% across c and 74% along c, a contrast of 13 points.", "Between 0.5 and 5 eV, a small sphere of it in water absorbs with its most prominent peak at 2.39 eV, where its cross-section for each volume is 36 μm² per μm³ and ε is −2.5 + 4.2i for the polarisation that absorbs most. The sphere's plasmon needs ε₁ near −3.5 and a small ε₂.", "From 0.60 eV to 0.72 eV, ε₁ is negative for one polarisation and positive for another. But to count as hyperbolic it has to be larger in size than ε₂ in both, and no such range is 0.05 eV wide. Within that stretch it comes nearest at 0.64 eV, where ε is 2.6 + 77i across c and −96 + 79i along c."]}, "run_times": {"this_property": ["r²SCAN single point with independent-particle optics (10 atoms, 392 k-points, 173 bands, k·p interpolation between the k-points): 2.1 min on 4 vCPUs (AMD EPYC)."]}}